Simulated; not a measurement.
{"formula": "Na2MnCr2O6", "space_group": "C2/m", "property": "band gap", "method": {"name": "HSE06, without phonons or spin–orbit coupling", "program": "dft", "known_error": "In our tests on 44 magnetic insulators of 3d metals, HSE06 missed the measured gap, mostly an edge of absorption, by 0.7 eV on average, and was usually too wide."}, "notes": ["The least direct gap is taken within one spin.", "HSE06's band edges were sought on its k-mesh, at points where the ground state's bands lie at or near their edges, and where its own levels pointed to a narrower gap. So a place that symmetry doesn't fix is usually taken from those bands, and is only rough.", "Excitations within a partly filled d shell can absorb light far below this gap.", "Coordinates of k are in the reciprocal axes of the conventional cell.", "The remaining notes are on the crystal's structure and ground state.", "r²SCAN+U can choose the wrong magnetic order, or give one to a crystal that really has none."], "caution": "The crystal's structure or ground state is in some doubt; see the notes after the results.", "structure": {"cell": {"a": 5.064, "b": 8.713, "c": 5.681, "beta": 107.28}, "sites": [["Na", "4g", 0, 0.1682, 0], ["Mn", "2c", 0, 0, 0.5], ["Cr", "4h", 0, 0.3351, 0.5], ["O", "4i", 0.2542, 0, 0.3103], ["O", "8j", 0.2225, 0.1631, 0.6884]], "relaxed_in": "r²SCAN+U (U = 1.7 eV on Mn and 1 eV on Cr)", "starting_structure": "a calculated one from the Alexandria database"}, "values": {"band_gap_eV": 3.31, "gap_type": "indirect", "valence_top_at": "zone-boundary point k = (0, 1, 0)", "conduction_bottom_at": "near k = (0.2, 1, 0.32)", "least_direct_gap_eV": 3.43, "least_direct_gap_at": "zone-boundary point k = (0.5, 0.5, 0)", "sizes_of_the_largest_moments_within_atomic_spheres_μB": {"Mn": 2.69, "Cr": 2.43}}, "ground_state": {"method": "r²SCAN+U", "program": "dft", "energy_above_hull_meV_per_atom": 0, "band_gap_eV": 2.0, "magnetic_order": "ferrimagnetic", "kind_of_order_is_decided_in_this_method": false}, "notes_on_the_results": {"notes": ["Both edges belong to the majority spin.", "The remaining notes are on the crystal's structure and ground state.", "The magnetic order is undecided, since the lowest states are too close to rank with confidence.", "The gap depends on the order: in r²SCAN+U and on the same k-points, another state, with opposed spins and no net moment, has a gap that is 0.11 eV wider.", "A non-collinear magnetic order, of which none was calculated, is likely to be lower."]}, "run_times": {"this_property": ["HSE06 single point with band energies (11 atoms, 63 k-points, bands at 7 k-points, spin-polarised): 29 s on 16 vCPUs (Intel Xeon 6975P-C)."]}}